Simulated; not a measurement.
{"formula": "Pt7ZnBi2P2", "space_group": "I4/mmm", "property": "optical response and colour of a metal", "method": {"name": "r²SCAN", "program": "dft", "known_error": "In our tests on 21 metals, its reflectance near 633 nm missed the measured one by 4 percentage points in the median, but by 19 to 28 in copper, TiN and AuAl₂, and in an earlier test by 38 in VN."}, "notes": ["The spectrum is that of independent particles, without local fields or spin–orbit coupling. The free electrons' damping isn't calculated, but taken as 0.1 eV. The transitions between bands are smeared by 0.1 eV, and their lifetimes, which would smooth peaks and dips, are left out.", "A reflectance is a flat surface's at normal incidence, and the colour is that of its mirror reflection in daylight. They and ε are means over polarisations. The film is free-standing and has that mean ε, and the sunlight is AM1.5G. The sphere is far smaller than the wavelength, and a value for a range is a mean over photon energy.", "The lowest plasmon is taken as the first energy at which ε₁ rises through zero with an ε₂ under 2, or under 5 if that zero is sharp. The strongest peak of energy loss can lie far higher. Over 8 eV ε₁ often grazes zero, so the plasmon can be many eV wide, and another zero could have counted. Its energy hasn't been tested against measurement."], "structure": {"cell": {"a": 3.925, "c": 29.091}, "sites": [["Pt", "2a", 0, 0, 0], ["Pt", "4e", 0, 0, 0.1923], ["Pt", "8g", 0, 0.5, 0.0694], ["Zn", "2b", 0, 0, 0.5], ["Bi", "4e", 0, 0, 0.2905], ["P", "4e", 0, 0, 0.1135]], "relaxed_in": "r²SCAN", "starting_structure": "a calculated one from the Alexandria database"}, "values": {"unscreened_plasma_energy_of_free_electrons_eV": 4.39, "least_unscreened_plasma_energy_over_polarisations_eV": 3.16, "polarisation_of_plasmon_and_onset": "across c", "lowest_plasmon_eV": 16.3, "interband_onset_eV": null, "reflectance_percent": {"450 nm": 62, "550 nm": 64, "633 nm": 64, "650 nm": 64}, "permittivity_at_633_nm": {"ε1": -10, "ε2": 31}, "interband_ε2": {"0.5 eV": 88, "0.75 eV": 52, "1 eV": 37, "1.25 eV": 34, "1.5 eV": 34, "2 eV": 28, "3 eV": 12, "5 eV": 6.0}, "plasmonic_quality_−ε1/ε2_at_633_nm": 0.33, "colour_CIELAB": {"L*": 84, "a*": -1, "b*": 1, "C*": 2}, "sunlight_absorbed_by_an_opaque_piece_percent": 35, "daylight_through_a_10_nm_film_percent": 17, "width_of_hyperbolic_range_eV": 0.0, "absorption_of_a_small_sphere_in_water_um2_per_um3": {"400 to 700 nm": 13, "700 to 1350 nm": 4.2}, "mean_interband_ε2_from_800_to_2500_nm": 45}, "ground_state": {"method": "r²SCAN", "program": "dft", "energy_above_hull_meV_per_atom": 0, "magnetic_order": "none"}, "notes_on_the_results": {"notes": ["The free electrons' plasma energy is 4.39 eV (4.9 across c and 3.2 along c). The plasmon is given for light polarised across c, where the crystal conducts best. That polarisation's ε₁ first rises through zero at 1.39 eV, but with an ε₂ of 37 that is too damped to count as a plasmon. The lowest zero that is sharp, or has little loss, is the plasmon at 16.30 eV.", "For light polarised across c, the ε₂ of the transitions between bands is already over 1 at 0.3 eV, the lowest energy that is looked at, so no onset is given. A clear window, in which it stays under 1 just above the plasmon, is looked for only where the plasmon lies under 5 eV.", "At 633 nm, by axis, ε is −16 + 37i across c and 2.5 + 18i along c. Depending on the polarisation, it reflects 71% across c and 49% along c, a contrast of 22 points.", "The absorption of a small sphere of it in water has no strong, clear peak between 0.5 and 5 eV, but rises to 87 μm² per μm³ by 5 eV. The sphere's plasmon needs ε₁ near −3.5 and a small ε₂.", "From 1.72 eV to 2.55 eV, ε₁ is negative for one polarisation and positive for another, and that is the widest of several such stretches. But to count as hyperbolic it has to be larger in size than ε₂ in both, and no such range is 0.05 eV wide. Within that stretch it comes nearest at 2.16 eV, where ε is −16 + 27i across c and 3.7 + 18i along c."]}, "run_times": {"this_property": ["r²SCAN single point with independent-particle optics (12 atoms, 256 k-points, 128-point k-mesh for the optics, 193 bands, k·p interpolation between the k-points): 2.3 min on 4 vCPUs (AMD EPYC)."]}}